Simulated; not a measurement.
{"formula": "ZnInGaO4", "space_group": "R3m", "property": "point defect", "of": {"defect": "Ta on Ga's site"}, "method": {"name": "r²SCAN supercell at one k-point, searched from several starting structures in PBEsol, relaxed in VASP, given its energies by single points in our DFT code, corrected for its size, and set against HSE06's band edges, with VASP's changes of energy in a larger supercell of 175 atoms", "program": "VASP 6.6.1 for the supercells' structures, with our DFT code for their energies, our DFT code for the band edges and the permittivity, and pydefect 0.10.1 for the correction", "known_error": "Twenty-nine levels of Ti to Cu, nearly all in tetrahedral semiconductors, were 0.2 eV from measured ones on average, but both in gaps of over 3.5 eV were 0.8 too high; formation energies were 0.5 eV off for Schottky and Frenkel pairs, nearly all in halides, and a like calculation of neutral oxygen vacancies was 0.8 eV off; those tests had no larger supercell and no 4d or 5d guest. All those tests but the oxygen vacancies' had VASP's energies for the supercells, and not our DFT code's. The cells weren't relaxed again in our DFT code, which would usually change the energies only slightly."}, "notes": ["Charges from +2 to 0 were calculated, in a supercell of 63 atoms whose images lie 9.9 Å apart. There, at one mean-value k-point, away from Γ, VASP relaxed eleven defect structures with PBEsol, and then, with r²SCAN, the best at each charge that the defect held. A relaxation stops, often at its first step in the second functional, once it is predicted to gain under 4 meV more in the first or 8 meV in the second, and that gain is counted. One that runs out of steps may have up to 50 meV left. The size correction (after Kumagai and Oba) uses a static permittivity of 9.4 to 13.0 by axis.", "Each charge's spin was chosen at a k-point that splits degenerate levels, and in PBEsol unless another came close there, so a higher one may be the true one. Only the nearest neighbours are listed, so longer bonds may be left out. HSE06 often makes so wide a gap too narrow, by a few tenths of an eV or, in the widest, by over 2 eV, so levels may lie further from one edge or both than is given, and one just inside the true gap may be missed. The edges' error also passes into the formation energies of charged states, and of those with a shallow or localised carrier.", "Spin–orbit coupling is left out, though it is strong in the 5d shell of Ta, so any level or spin that involves that shell is less sure.", "The remaining notes are on the crystal's structure and ground state.", "The gap of an oxide of Zn, Cd, In or tetravalent Sn in r²SCAN is often half the real one."], "caution": "Some of these results are doubtful; see the notes after them.", "structure": {"cell": {"a": 3.311, "c": 25.764}, "sites": [["Zn", "3a", 0, 0, 0], ["In", "3a", 0, 0, 0.2157], ["Ga", "3a", 0, 0, 0.4316], ["O", "3a", 0, 0, 0.0977], ["O", "3a", 0, 0, 0.3553], ["O", "3a", 0, 0, 0.5074], ["O", "3a", 0, 0, 0.9235]], "relaxed_in": "r²SCAN", "starting_structure": "a calculated one from the Materials Project"}, "values": {"host_band_gap_eV": 3.01, "stable_charges": [2, 1, 0], "further_charges_may_be_stable": true, "transition_levels": [{"charges": "+2/+1", "above_valence_band_eV": 2.9, "below_conduction_band_eV": 0.11, "kind": "shallow donor"}, {"charges": "+1/0", "above_valence_band_eV": 2.98, "below_conduction_band_eV": 0.03, "kind": "shallow donor"}], "formation_energy_with_fermi_level_at_valence_band_top_eV": {"+2": -4.17, "+1": -1.27, "0": 1.71}, "formation_energy_with_fermi_level_in_mid_gap_eV": -1.17, "growth_for_these_energies": {"favours_the_defect": "most", "chemical_potentials_from_elements_at_0_K_eV": {"Ta": -3.5, "Ga": -0.81}, "in_equilibrium_with": ["the phases into which the crystal would decompose, in its place", "solid In₂O₃ from the Materials Project", "solid ZnO from the Materials Project", "solid ZnGa₂O₄ from the Materials Project", "solid InO from Alexandria", "solid InTaO₄ from the Materials Project"]}}, "ground_state": {"method": "r²SCAN", "program": "our DFT code", "energy_above_hull_meV_per_atom": 22, "magnetic_order": "none"}, "notes_on_the_results": {"notes": ["Aligned by the mean electrostatic potential, HSE06's valence-band top lies 0.96 eV below r²SCAN's, and its conduction-band bottom 0.29 eV above r²SCAN's, whose gap is 1.76 eV with the supercell's settings. Unless it is said below, a deep level stays put while those edges move, so its depth changes by that edge's shift.", "The formation energies and levels are from single points in our DFT code with r²SCAN, at the same k-point, on the structures that VASP relaxed: the perfect cell's and the defect's at a charge of +2. The elements' energies are our DFT code's too, as the chemical potentials are. The structures, the spins, the orbitals that decide which states count, the band masses and the changes in the larger supercell are VASP's. So are r²SCAN's own gap and band edges above.", "With r²SCAN, VASP also relaxed the states that are stable or nearly so in a larger supercell, of 175 atoms whose images lie 12.8 Å apart, and corrected them likewise. That changed their energies by −0.01 eV at +2. The results include those changes, while the structures and any other state's energy are the first cell's. Counting from the valence-band top, the first cell alone gave (+2/+1) shallow, about 0.11 eV from the conduction-band bottom by a hydrogen-like model; (+1/0) shallow, about 0.029 eV from the conduction-band bottom by a hydrogen-like model.", "The level (+2/+1) is shallow: no deeper state of its electron was found by a search that began in PBEsol, and a hydrogen-like model with a calculated band mass of 0.23 free-electron masses binds it by roughly 0.11 eV. The level (+1/0) is shallow: no deeper state of its electron was found by a search that began in PBEsol, and a hydrogen-like model with a calculated band mass of 0.23 free-electron masses binds it by roughly 0.029 eV.", "At a charge of +2, it has 5 O at 1.90 to 1.99 Å, where Ga had 5 O at 1.91 to 1.97 Å.", "These energies put the crystal 22 meV per atom above its competing phases of other formulas, which is within the functional's error, so it is taken as level with them, which narrows the chemical potentials' range or fixes them.", "Where Ta has a partly filled d or f shell, its levels are less sure, since r²SCAN misplaces such a shell. No run was made at a negative charge, since the search stops where PBEsol shows no level of the defect's own for more electrons, so such a state isn't ruled out.", "O₂ is taken as no richer than at 1000 K and 1 bar, and all else is at 0 K. With the Fermi level less than 2.09 eV above the valence-band top its energy is below zero, so it would form until it had pushed the Fermi level back.", "The functionals r²SCAN and HSE06 agree that this defect can turn positive (a donor level), and that it is stable at a charge of +2, +1 and 0. A level counts here however deep it is, and needn't dope the crystal. Further charges may be stable in each. Of the levels that can be compared, (+2/+1) differs most: r²SCAN and HSE06 make it shallow by the same hydrogen-like model, and differ by under 1% of the gap. These results aren't independent: the hybrid starts from r²SCAN's structures and spins and tries no other charge, and r²SCAN takes HSE06's band edges. The defect wasn't calculated in DD-RSH-CAM. The programs differ too, since r²SCAN's energies are our DFT code's and a hybrid's are VASP's, which can account for part of any disagreement."]}, "run_times": {"this_property": ["Our DFT code, r²SCAN single point, 3 runs: from 4 s (7 atoms, 121 k-points) to 34 s (63 atoms, 1 k-point, charged cell) on 4 vCPUs, summing to 52 s.", "Our DFT code, HSE06 single point with band energies (7 atoms, 121 k-points, bands at 3 k-points): 31 s on 16 vCPUs (AMD EPYC).", "Our DFT code, r²SCAN single point with band energies (7 atoms, 432 k-points, bands at 4 k-points): 5 s on 4 vCPUs (AMD EPYC).", "Our DFT code, r²SCAN DFPT Γ-point phonons, permittivity and Born charges with their ground state (7 atoms, 256 k-points, further k-points of its own for the field's response): 15 s on 16 vCPUs (AMD EPYC).", "pydefect, finite-size charge corrections, 7 runs: 1 to 2 s each on 4 vCPUs (AMD EPYC), summing to 12 s.", "Its runs, timed or not, include those on the perfect crystal, and any on an element, but not those behind its hull of competing phases."]}}